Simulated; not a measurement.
{"material": "LaCu₂ on β-Ga₂O₃(100)", "family": "contacts to zinc oxide and gallium oxide", "design": {"semiconductor": "beta-Ga2O3", "face": "(100)", "contact": "LaCu2"}, "name": "LaCu₂ on β-Ga₂O₃(100)", "semiconductor": "beta-Ga2O3", "semiconductor_face": "(100)", "contact": "LaCu2", "contact_structure": "relaxed from COD 1524225", "contact_space_group": "P6/mmm", "spin": "none, so any magnetic order is left out", "terminating_element": null, "segregated_element": null, "method": "Periodic cells of alternating semiconductor and contact, each with two interfaces and its own orientation of the contact, which takes the strain. The learned potential PET-MAD chose each cell's endings and arrangement. The DFT code then relaxed all but the semiconductor's middle in r²SCAN (PAW, 480 eV). A barrier joins r²SCAN's Fermi level to the bulk's HSE06 band edges through the electrostatic potential in that middle. It and the interface energy are means of the cell's two interfaces. The interface energy is against the bulk semiconductor and the strained contact, whose strain energy is the learned potential's, at the chemical potentials given, which are in the middle of any range that is left free, and against the pure element for any added atoms. That with no reservoir has each cell at the potentials that favour it least, of those that the two crystals allow. A relaxation has settled once its forces are under 0.12 eV/Å and the next step promises under 0.03 eV, or once they are under 0.35 eV/Å and two steps have gained under 0.03 eV.", "check_against_measurements": {"summary": "This method failed its comparison with measurements on such contacts. Against published electron barriers of 28 contacts on ZnO and β-Ga₂O₃, it was 0.57 eV off (root mean square), and 0.28 eV too low on average. The difference between two contacts was 0.75 eV off, which is worse than the 0.25 eV of predicting none, as it makes barriers vary with the metal far more than measured ones do. Compounds and interface energies are unchecked. That comparison came before the search was made to favour stoichiometric faces, and a rerun of most of its cases was still worse than predicting none. The calculated gaps of ZnO and β-Ga₂O₃ are only 2.50 and 4.19 eV, against a measured 3.35 (as quoted in Allen's thesis, University of Canterbury, 2008) and 4.88 (as quoted by Mock et al., Physical Review B 96, 245205, 2017), so hole barriers are probably too low. So these values are this method's, and aren't known to be a real contact's.", "properties": {}}, "notes": ["every interface is clean and at 0 K; the search lets the outer 3 to 4 Å of each crystal mix, which for a reactive metal can take up most or all of the contact, as that may be only 11 Å thick", "the search is short and can miss the lowest arrangement, and the barriers have no image lowering or band bending", "the k-mesh is shifted to leave out the zone's centre, so states at a band's very edge aren't sampled; a negative barrier means that the Fermi level lies in the band, and its size is rough", "in choosing the cells, any more or less O than a stoichiometric face has was priced at whichever end of the semiconductor's range of chemical potentials favours it least"], "caution": "Some of these results are doubtful; see the notes after them.", "electron_barrier_eV": 0.11, "hole_barrier_eV": 4.08, "hse06_band_gap_eV": 4.19, "interface_energy_J_per_m2": -2.86, "interface_energy_with_no_reservoir_J_per_m2": -1.68, "values_are": "means over the cells", "cells_without_a_result": 0, "barrier_standard_error_eV": 0.16, "barrier_standard_error_is": "from the 0.27 eV by which such a contact's cells usually scatter", "chemical_potentials_against_the_elements_eV": {"Ga": -2.61, "O": -1.74, "La": -0.3, "Cu": -0.15}, "cells": [{"contact_face": "(10-11)", "contact_strains_percent": [5.2, -3.1], "area_angstrom2": 70.6, "formula": "Cu30Ga72La21O112", "electron_barrier_eV": 0.1, "hole_barrier_eV": 4.09, "interface_energy_J_per_m2": -2.82, "k_mesh": [6, 2, 1], "largest_force_eV_per_angstrom": 0.207, "relaxation_settled": true, "thickest_mixed_layer_angstrom": 3.7, "contact_atoms": 51, "contact_atoms_over_3.6_angstrom_from_the_semiconductors": 24, "structure_from_the_learned_potential": {"lattice_angstrom": [[0.0, 5.808, 0.0], [-12.153, 0.0, 0.0], [6.153, 0.353, 44.084]], "species": ["Cu", "Cu", "Cu", "Cu", "La", "Cu", "La", "Cu", "La", "Cu", "Cu", "Ga", "O", "O", "Cu", "O", "La", "La", "La", "La", "O", "Ga", "Ga", "O", "O", "O", "O", "Ga", "O", "O", "O", "O", "O", "O", "Ga", "O", "Ga", "O", "Ga", "Ga", "Ga", "Ga", "Ga", "Ga", "O", "O", "O", "O", "O", "O", "O", "O", "Ga", "Ga", "Ga", "Ga", "Ga", "Ga", "Ga", "Ga", "O", "O", "O", "O", "O", "O", "O", "O", "O", "O", "O", "O", "O", "O", "O", "O", "Ga", "Ga", "Ga", "Ga", "Ga", "Ga", "Ga", "Ga", "O", "O", "O", "O", "O", "O", "O", "O", "Ga", "Ga", "Ga", "Ga", "Ga", "Ga", "Ga", "Ga", "O", "O", "O", "O", "O", "O", "O", "O", "O", "O", "O", "O", "O", "O", "O", "O", "Ga", "Ga", "Ga", "Ga", "Ga", "Ga", "Ga", "Ga", "O", "O", "O", "O", "O", "O", "O", "O", "Ga", "Ga", "Ga", "Ga", "Ga", "Ga", "Ga", "Ga", "O", "O", "O", "O", "O", "O", "O", "O", "O", "O", "O", "O", "O", "O", "Ga", "Ga", "O", "O", "Ga", "Ga", "Ga", "Ga", "Ga", "Ga", "O", "O", "O", "O", "O", "O", "O", "O", "Ga", "Ga", "Ga", "Ga", "Ga", "Ga", "O", "O", "O", "O", "O", "O", "Ga", "Ga", "O", "O", "O", "La", "O", "La", "La", "O", "O", "O", "O", "Ga", "O", "La", "Ga", "La", "Ga", "Cu", "Ga", "La", "O", "Cu", "Cu", "Cu", "La", "Cu", "La", "Cu", "Cu", "Cu", "Cu", "Cu", "Cu", "Cu", "La", "La", "La", "Cu", "Cu", "Cu", "Cu", "Cu", "Cu", "La", "La", "La", "Cu", "Cu", "Cu"], "cartesian_positions_angstrom": [[-2.25, 1.643, -18.871], [-10.577, 3.604, -18.304], [-6.497, 0.163, -18.228], [-12.104, 1.43, -17.752], [-1.591, 4.678, -17.592], [-8.451, 4.613, -17.582], [-5.224, 3.467, -17.443], [-4.193, 0.584, -17.603], [-8.572, 1.655, -16.841], [-2.364, 1.847, -16.538], [-11.475, 2.91, -16.08], [-10.843, 5.214, -16.303], [-3.332, 3.479, -15.872], [-6.667, 2.791, -15.726], [-0.583, 0.879, -15.349], [-9.344, 0.133, -15.171], [-4.659, 1.819, -14.392], [-7.734, 4.298, -14.138], [-1.551, 4.082, -14.073], [-10.657, 1.239, -13.403], [-3.181, 5.727, -13.33], [-1.716, 1.166, -13.071], [-4.877, 4.968, -12.911], [-3.01, 2.67, -12.954], [-8.974, 2.781, -12.928], [0.019, 2.927, -12.845], [-6.183, 2.721, -12.861], [-7.519, 1.278, -12.835], [-1.569, 1.428, -11.132], [-4.57, 4.315, -11.077], [-10.595, 1.626, -10.998], [-1.567, 4.179, -11.057], [-7.575, 4.262, -11.029], [-10.588, 4.354, -11.006], [-12.097, 3.069, -10.939], [-4.582, 1.62, -10.97], [-3.046, 2.848, -10.923], [-7.597, 1.57, -10.912], [-9.124, 3.048, -10.878], [-6.071, 2.913, -10.86], [-1.538, 5.723, -10.025], [-4.55, 0.076, -9.96], [-10.627, 0.075, -9.947], [-7.591, 5.764, -9.936], [-0.029, 0.048, -9.01], [-0.004, 2.892, -9.011], [-3.028, 0.014, -8.987], [-3.04, 2.884, -8.987], [-6.063, 0.026, -8.962], [-9.108, 0.069, -8.952], [-9.108, 2.928, -8.95], [-6.072, 2.925, -8.939], [-1.514, 2.904, -7.916], [-10.646, 2.922, -7.903], [-4.544, 2.914, -7.879], [-7.596, 2.915, -7.866], [-0.01, 5.739, -7.037], [-3.029, 5.727, -7.024], [-9.121, 5.734, -7.013], [-6.069, 5.727, -7.01], [-1.514, 4.51, -7.035], [-10.647, 4.53, -7.033], [-7.596, 4.527, -7.003], [-4.545, 4.517, -7.002], [-10.645, 1.345, -6.921], [-1.517, 1.338, -6.916], [-4.549, 1.333, -6.91], [-7.591, 1.337, -6.898], [-3.031, 0.15, -5.07], [-0.002, 0.149, -5.075], [-9.122, 0.152, -5.068], [-6.073, 0.152, -5.064], [-3.038, 2.77, -4.931], [0.0, 2.77, -4.931], [-9.115, 2.77, -4.931], [-6.076, 2.77, -4.931], [-1.519, 1.561, -4.864], [-10.634, 1.561, -4.864], [-7.596, 1.561, -4.864], [-4.557, 1.561, -4.864], [-3.038, 4.38, -4.054], [0.0, 4.38, -4.054], [-9.115, 4.38, -4.054], [-6.076, 4.38, -4.054], [-1.519, 4.423, -3.02], [-10.634, 4.423, -3.02], [-7.596, 4.423, -3.02], [-4.557, 4.423, -3.02], [-1.519, 1.426, -2.931], [-10.634, 1.426, -2.931], [-7.596, 1.426, -2.931], [-4.557, 1.426, -2.931], [0.0, 1.469, -1.897], [-9.115, 1.469, -1.897], [-6.076, 1.469, -1.897], [-3.038, 1.469, -1.897], [-1.519, 4.288, -1.087], [-10.634, 4.288, -1.087], [-7.596, 4.288, -1.087], [-4.557, 4.288, -1.087], [0.0, 3.079, -1.02], [-9.115, 3.079, -1.02], [-6.076, 3.079, -1.02], [-3.038, 3.079, -1.02], [0.0, 5.69, -0.913], [-9.115, 5.69, -0.913], [-6.076, 5.69, -0.913], [-3.038, 5.69, -0.913], [-1.519, 4.504, 0.913], [-10.634, 4.504, 0.913], [-7.596, 4.504, 0.913], [-4.557, 4.504, 0.913], [-1.519, 1.308, 1.02], [-10.634, 1.308, 1.02], [-7.596, 1.308, 1.02], [-4.557, 1.308, 1.02], [0.0, 0.099, 1.087], [-9.115, 0.099, 1.087], [-6.076, 0.099, 1.087], [-3.038, 0.099, 1.087], [-1.519, 2.918, 1.897], [-10.634, 2.918, 1.897], [-7.596, 2.918, 1.897], [-4.557, 2.918, 1.897], [0.0, 2.961, 2.931], [-9.115, 2.961, 2.931], [-6.076, 2.961, 2.931], [-3.038, 2.961, 2.931], [0.0, 5.772, 3.02], [-9.115, 5.772, 3.02], [-6.076, 5.772, 3.02], [-3.038, 5.772, 3.02], [-10.634, 0.006, 4.054], [-7.596, 0.006, 4.054], [-4.557, 0.006, 4.054], [-1.519, 0.006, 4.054], [0.0, 2.826, 4.864], [-9.115, 2.826, 4.864], [-6.076, 2.826, 4.864], [-3.038, 2.826, 4.864], [-10.634, 1.616, 4.931], [-7.596, 1.616, 4.931], [-4.557, 1.616, 4.931], [-1.519, 1.616, 4.931], [-10.665, 4.235, 5.064], [-7.562, 4.233, 5.068], [-4.535, 4.241, 5.096], [-1.544, 4.242, 5.096], [-9.126, 3.071, 6.852], [-6.041, 3.042, 6.933], [-0.022, 3.054, 6.927], [-9.115, 5.634, 6.928], [-3.038, 3.022, 6.984], [-0.036, 5.658, 7.074], [-7.582, 4.447, 7.008], [-10.659, 4.461, 7.006], [-6.043, 5.635, 7.095], [-3.042, 5.695, 7.122], [-1.553, 4.452, 7.056], [-4.518, 4.44, 7.061], [-9.124, 1.455, 7.7], [-5.996, 1.463, 7.897], [-0.075, 1.482, 7.896], [-3.036, 1.476, 8.06], [-7.63, 1.492, 8.794], [-10.605, 1.482, 8.819], [-7.641, 4.274, 8.958], [-10.609, 4.371, 8.974], [-1.542, 4.308, 9.046], [-4.512, 4.334, 9.071], [-1.493, 1.478, 9.112], [-4.577, 1.5, 9.129], [-6.097, 4.358, 9.916], [-12.144, 4.435, 9.944], [-9.12, 4.351, 10.009], [-3.016, 4.328, 10.121], [-7.64, 1.551, 10.632], [-10.582, 1.355, 10.662], [-6.278, 0.148, 10.902], [-12.013, 2.8, 10.957], [-9.066, 0.144, 11.045], [-9.169, 2.761, 11.067], [-6.243, 2.853, 11.09], [-12.002, 0.111, 11.094], [-4.627, 1.54, 11.136], [-1.476, 1.511, 11.141], [-2.899, 0.076, 11.188], [-3.062, 2.795, 11.212], [-4.886, 0.978, 12.952], [-6.937, 4.967, 13.061], [-1.071, 1.814, 13.156], [-11.382, 3.473, 13.122], [-3.09, 5.167, 13.516], [-5.091, 4.089, 13.842], [-10.185, 1.681, 13.914], [-0.708, 4.875, 14.121], [-7.735, 3.321, 14.686], [-2.34, 2.239, 14.719], [-7.439, 0.522, 14.928], [-5.504, 2.117, 14.933], [-8.867, 1.888, 15.31], [-11.829, 0.76, 15.26], [-1.054, 3.873, 16.006], [-10.831, 3.52, 16.76], [-2.679, 0.606, 16.606], [-7.656, 4.68, 16.668], [-5.766, 3.393, 16.971], [-9.741, 1.266, 17.543], [-1.239, 2.358, 17.946], [-9.765, 4.79, 18.586], [-4.046, 4.011, 18.248], [-6.076, 1.686, 18.417], [-0.392, 5.472, 18.68], [-11.178, 2.765, 19.027], [-3.307, 1.168, 18.934], [-8.508, 2.624, 19.117], [-7.817, 0.257, 19.357], [-2.52, 5.316, 20.71], [-10.21, 0.971, 20.247], [-6.494, 3.358, 20.336], [-5.326, 0.518, 21.192], [-1.338, 2.436, 21.217], [-9.339, 4.232, 21.41], [-4.148, 3.451, 21.328], [-0.08, 5.417, 21.546], [-8.104, 1.535, 21.466], [-3.536, 2.212, 23.762], [-11.655, 4.035, 23.516], [-7.577, 0.221, 23.553], [-6.256, 3.182, 23.483], [-2.388, 5.15, 23.691], [-10.523, 1.163, 23.552], [-5.198, 0.323, 24.531], [-1.123, 2.359, 24.396], [-9.238, 4.101, 24.257]]}, "structure_relaxed_in_r2scan": {"lattice_angstrom": [[0.0, 5.808, 0.0], [-12.153, 0.0, 0.0], [6.28, -0.609, 44.536]], "species": ["Cu", "Cu", "Cu", "Cu", "La", "Cu", "La", "Cu", "La", "Cu", "Cu", "Ga", "O", "O", "Cu", "O", "La", "La", "La", "La", "O", "Ga", "Ga", "O", "O", "O", "O", "Ga", "O", "O", "O", "O", "O", "O", "Ga", "O", "Ga", "O", "Ga", "Ga", "Ga", "Ga", "Ga", "Ga", "O", "O", "O", "O", "O", "O", "O", "O", "Ga", "Ga", "Ga", "Ga", "Ga", "Ga", "Ga", "Ga", "O", "O", "O", "O", "O", "O", "O", "O", "O", "O", "O", "O", "O", "O", "O", "O", "Ga", "Ga", "Ga", "Ga", "Ga", "Ga", "Ga", "Ga", "O", "O", "O", "O", "O", "O", "O", "O", "Ga", "Ga", "Ga", "Ga", "Ga", "Ga", "Ga", "Ga", "O", "O", "O", "O", "O", "O", "O", "O", "O", "O", "O", "O", "O", "O", "O", "O", "Ga", "Ga", "Ga", "Ga", "Ga", "Ga", "Ga", "Ga", "O", "O", "O", "O", "O", "O", "O", "O", "Ga", "Ga", "Ga", "Ga", "Ga", "Ga", "Ga", "Ga", "O", "O", "O", "O", "O", "O", "O", "O", "O", "O", "O", "O", "O", "O", "Ga", "Ga", "O", "O", "Ga", "Ga", "Ga", "Ga", "Ga", "Ga", "O", "O", "O", "O", "O", "O", "O", "O", "Ga", "Ga", "Ga", "Ga", "Ga", "Ga", "O", "O", "O", "O", "O", "O", "Ga", "Ga", "O", "O", "O", "La", "O", "La", "La", "O", "O", "O", "O", "Ga", "O", "La", "Ga", "La", "Ga", "Cu", "Ga", "La", "O", "Cu", "Cu", "Cu", "La", "Cu", "La", "Cu", "Cu", "Cu", "Cu", "Cu", "Cu", "Cu", "La", "La", "La", "Cu", "Cu", "Cu", "Cu", "Cu", "Cu", "La", "La", "La", "Cu", "Cu", "Cu"], "cartesian_positions_angstrom": [[-2.535, 2.612, -19.092], [-10.392, 3.824, -18.405], [-6.401, 0.496, -18.759], [-12.511, 2.407, -18.019], [-1.155, 5.382, -17.998], [-8.084, 4.573, -18.091], [-5.08, 3.755, -17.383], [-4.055, 0.812, -18.119], [-8.397, 1.638, -16.863], [-2.44, 2.015, -16.724], [-11.148, 2.812, -16.163], [-10.69, 5.118, -16.246], [-3.565, 3.367, -15.634], [-6.671, 2.83, -15.732], [-0.566, 1.003, -15.62], [-9.241, 0.133, -15.214], [-4.617, 1.779, -14.375], [-7.757, 4.263, -14.145], [-1.625, 4.098, -14.258], [-10.689, 1.336, -13.537], [-3.208, 5.702, -13.293], [-1.651, 1.127, -13.008], [-4.862, 4.887, -12.91], [-2.958, 2.657, -12.901], [-8.937, 2.758, -12.835], [-0.058, 2.972, -12.876], [-6.175, 2.678, -12.802], [-7.521, 1.268, -12.793], [-1.556, 1.461, -11.026], [-4.575, 4.302, -11.037], [-10.623, 1.625, -10.995], [-1.568, 4.169, -10.929], [-7.572, 4.216, -10.93], [-10.598, 4.309, -10.952], [-12.122, 3.05, -10.97], [-4.568, 1.628, -10.884], [-3.026, 2.844, -10.921], [-7.587, 1.543, -10.854], [-9.137, 3.015, -10.868], [-6.07, 2.891, -10.835], [-1.53, 5.736, -9.976], [-4.549, 0.058, -9.947], [-10.636, 0.07, -9.978], [-7.596, 5.744, -9.909], [-0.008, 0.04, -8.962], [0.001, 2.887, -8.968], [-3.038, 0.006, -8.937], [-3.046, 2.885, -8.932], [-6.06, 0.01, -8.922], [-9.13, 0.05, -8.928], [-9.116, 2.906, -8.91], [-6.072, 2.915, -8.887], [-1.511, 2.909, -7.912], [-10.652, 2.923, -7.893], [-4.542, 2.913, -7.859], [-7.602, 2.913, -7.858], [-0.005, 5.732, -7.031], [-3.03, 5.719, -7.014], [-9.128, 5.728, -7.014], [-6.071, 5.717, -7.003], [-1.513, 4.505, -6.978], [-10.646, 4.515, -6.961], [-7.602, 4.52, -6.955], [-4.549, 4.506, -6.935], [-10.642, 1.342, -6.874], [-1.518, 1.337, -6.878], [-4.554, 1.327, -6.863], [-7.594, 1.332, -6.863], [-3.031, 0.158, -5.031], [-0.003, 0.158, -5.035], [-9.12, 0.159, -5.032], [-6.077, 0.159, -5.027], [-3.038, 2.77, -4.931], [0.0, 2.77, -4.931], [-9.115, 2.77, -4.931], [-6.076, 2.77, -4.931], [-1.519, 1.561, -4.864], [-10.634, 1.561, -4.864], [-7.596, 1.561, -4.864], [-4.557, 1.561, -4.864], [-3.038, 4.38, -4.054], [0.0, 4.38, -4.054], [-9.115, 4.38, -4.054], [-6.076, 4.38, -4.054], [-1.519, 4.423, -3.02], [-10.634, 4.423, -3.02], [-7.596, 4.423, -3.02], [-4.557, 4.423, -3.02], [-1.519, 1.426, -2.931], [-10.634, 1.426, -2.931], [-7.596, 1.426, -2.931], [-4.557, 1.426, -2.931], [0.0, 1.469, -1.897], [-9.115, 1.469, -1.897], [-6.076, 1.469, -1.897], [-3.038, 1.469, -1.897], [-1.519, 4.288, -1.087], [-10.634, 4.288, -1.087], [-7.596, 4.288, -1.087], [-4.557, 4.288, -1.087], [0.0, 3.079, -1.02], [-9.115, 3.079, -1.02], [-6.076, 3.079, -1.02], [-3.038, 3.079, -1.02], [0.0, 5.69, -0.913], [-9.115, 5.69, -0.913], [-6.076, 5.69, -0.913], [-3.038, 5.69, -0.913], [-1.519, 4.504, 0.913], [-10.634, 4.504, 0.913], [-7.596, 4.504, 0.913], [-4.557, 4.504, 0.913], [-1.519, 1.308, 1.02], [-10.634, 1.308, 1.02], [-7.596, 1.308, 1.02], [-4.557, 1.308, 1.02], [0.0, 0.099, 1.087], [-9.115, 0.099, 1.087], [-6.076, 0.099, 1.087], [-3.038, 0.099, 1.087], [-1.519, 2.918, 1.897], [-10.634, 2.918, 1.897], [-7.596, 2.918, 1.897], [-4.557, 2.918, 1.897], [0.0, 2.961, 2.931], [-9.115, 2.961, 2.931], [-6.076, 2.961, 2.931], [-3.038, 2.961, 2.931], [0.0, 5.772, 3.02], [-9.115, 5.772, 3.02], [-6.076, 5.772, 3.02], [-3.038, 5.772, 3.02], [-10.634, 0.006, 4.054], [-7.596, 0.006, 4.054], [-4.557, 0.006, 4.054], [-1.519, 0.006, 4.054], [0.0, 2.826, 4.864], [-9.115, 2.826, 4.864], [-6.076, 2.826, 4.864], [-3.038, 2.826, 4.864], [-10.634, 1.616, 4.931], [-7.596, 1.616, 4.931], [-4.557, 1.616, 4.931], [-1.519, 1.616, 4.931], [-10.666, 4.225, 5.026], [-7.574, 4.223, 5.026], [-4.544, 4.231, 5.05], [-1.546, 4.232, 5.052], [-9.128, 3.074, 6.818], [-6.058, 3.045, 6.878], [-0.031, 3.057, 6.875], [-9.126, 5.64, 6.864], [-3.052, 3.034, 6.923], [-0.045, 5.669, 6.981], [-7.592, 4.453, 7.002], [-10.669, 4.465, 7.005], [-6.062, 5.652, 6.986], [-3.056, 5.697, 7.043], [-1.559, 4.458, 7.054], [-4.54, 4.45, 7.05], [-9.132, 1.451, 7.679], [-6.015, 1.456, 7.863], [-0.091, 1.474, 7.862], [-3.066, 1.475, 8.015], [-7.637, 1.49, 8.746], [-10.622, 1.495, 8.75], [-7.647, 4.311, 8.926], [-10.632, 4.38, 8.936], [-1.545, 4.344, 9.006], [-4.556, 4.349, 9.012], [-1.524, 1.504, 9.018], [-4.6, 1.488, 9.046], [-6.117, 4.351, 9.936], [-12.155, 4.443, 9.968], [-9.139, 4.36, 9.993], [-3.048, 4.342, 10.072], [-7.655, 1.529, 10.599], [-10.607, 1.406, 10.607], [-6.278, 0.149, 10.89], [-12.034, 2.824, 10.925], [-9.093, 0.17, 10.958], [-9.172, 2.748, 10.975], [-6.247, 2.816, 11.016], [-12.064, 0.216, 10.94], [-4.638, 1.55, 11.152], [-1.516, 1.515, 11.083], [-2.967, 0.088, 11.117], [-3.09, 2.776, 11.073], [-4.879, 1.084, 12.971], [-6.858, 5.148, 13.194], [-1.292, 1.741, 13.031], [-11.55, 3.178, 13.287], [-2.958, 5.312, 13.544], [-4.99, 4.187, 13.722], [-10.128, 1.522, 14.134], [-0.573, 4.949, 13.85], [-7.672, 3.455, 14.737], [-2.213, 2.368, 14.775], [-7.33, 0.692, 15.058], [-5.408, 2.308, 14.985], [-8.827, 2.024, 15.446], [-11.748, 0.401, 15.422], [-0.698, 3.344, 16.474], [-10.435, 3.392, 16.986], [-2.53, 0.918, 16.877], [-7.544, 4.844, 16.771], [-5.531, 3.832, 16.792], [-9.664, 1.224, 17.796], [-1.274, 2.391, 18.558], [-9.623, 4.776, 18.839], [-3.936, 4.155, 18.257], [-5.727, 1.417, 18.796], [-0.27, 5.403, 18.885], [-11.088, 2.731, 19.297], [-3.293, 1.214, 19.3], [-8.381, 2.672, 19.258], [-7.782, 0.338, 19.566], [-2.432, 5.097, 20.89], [-10.132, 0.894, 20.497], [-6.38, 3.097, 20.541], [-5.295, 0.285, 21.433], [-1.216, 2.269, 21.604], [-9.204, 4.156, 21.696], [-4.065, 3.208, 21.418], [-0.031, 5.172, 21.804], [-8.051, 1.457, 21.731], [-3.425, 2.076, 23.871], [-11.706, 3.978, 23.979], [-7.563, 0.199, 23.806], [-6.153, 3.138, 23.695], [-2.504, 5.02, 23.94], [-10.574, 1.148, 23.661], [-5.177, 0.483, 24.677], [-1.146, 2.146, 24.854], [-9.333, 4.238, 24.694]]}}, {"contact_face": "(10-11)", "contact_strains_percent": [5.2, -3.1], "area_angstrom2": 70.6, "formula": "Cu30Ga72La20O113", "electron_barrier_eV": 0.24, "hole_barrier_eV": 3.95, "interface_energy_J_per_m2": -3.0, "k_mesh": [6, 2, 1], "largest_force_eV_per_angstrom": 0.096, "relaxation_settled": true, "thickest_mixed_layer_angstrom": 3.9, "contact_atoms": 50, "contact_atoms_over_3.6_angstrom_from_the_semiconductors": 22, "structure_from_the_learned_potential": {"lattice_angstrom": [[0.0, 5.808, 0.0], [-12.153, 0.0, 0.0], [-0.33, 0.905, 43.487]], "species": ["Cu", "Cu", "Cu", "La", "La", "Cu", "Cu", "Cu", "La", "O", "Cu", "Cu", "Ga", "O", "Ga", "Cu", "O", "La", "O", "La", "O", "La", "Ga", "Ga", "La", "O", "O", "O", "O", "O", "O", "O", "O", "O", "Ga", "O", "Ga", "Ga", "O", "Ga", "Ga", "Ga", "Ga", "Ga", "O", "O", "O", "O", "O", "O", "O", "O", "Ga", "Ga", "Ga", "Ga", "Ga", "Ga", "Ga", "Ga", "O", "O", "O", "O", "O", "O", "O", "O", "O", "O", "O", "O", "O", "O", "O", "O", "Ga", "Ga", "Ga", "Ga", "Ga", "Ga", "Ga", "Ga", "O", "O", "O", "O", "O", "O", "O", "O", "Ga", "Ga", "Ga", "Ga", "Ga", "Ga", "Ga", "Ga", "O", "O", "O", "O", "O", "O", "O", "O", "O", "O", "O", "O", "O", "O", "O", "O", "Ga", "Ga", "Ga", "Ga", "Ga", "Ga", "Ga", "Ga", "O", "O", "O", "O", "O", "O", "O", "O", "Ga", "Ga", "Ga", "Ga", "Ga", "Ga", "Ga", "Ga", "O", "O", "O", "O", "O", "O", "O", "O", "O", "O", "O", "O", "O", "O", "O", "O", "Ga", "Ga", "Ga", "Ga", "Ga", "Ga", "Ga", "Ga", "O", "O", "O", "O", "O", "O", "O", "O", "Ga", "Ga", "Ga", "Ga", "Ga", "O", "Ga", "O", "O", "Ga", "O", "O", "O", "Ga", "O", "O", "O", "O", "La", "O", "O", "Ga", "La", "O", "O", "O", "La", "Ga", "La", "Ga", "O", "O", "Ga", "Cu", "Cu", "Cu", "Cu", "La", "Cu", "La", "Cu", "La", "Cu", "Cu", "Cu", "Cu", "Cu", "Cu", "La", "La", "La", "Cu", "Cu", "Cu", "Cu", "Cu", "Cu", "La", "La", "La", "Cu", "Cu", "Cu"], "cartesian_positions_angstrom": [[-11.988, 5.075, -18.896], [-3.91, 3.241, -18.891], [-7.874, 0.756, -18.246], [-0.748, 1.99, -17.853], [-9.232, 3.596, -17.76], [-2.298, 5.016, -17.871], [-5.918, 2.297, -17.732], [-10.253, 0.547, -17.538], [-5.256, 5.206, -17.032], [-10.948, 2.39, -16.783], [-3.608, 1.969, -16.93], [-0.169, 4.984, -16.501], [-7.437, 1.601, -15.923], [-8.502, 3.218, -15.6], [-2.301, 3.671, -15.731], [-2.295, 0.342, -15.631], [-5.793, 5.064, -14.919], [-10.504, 2.027, -14.5], [-10.293, 5.611, -13.967], [-7.99, 4.708, -13.845], [-2.238, 0.511, -13.623], [-4.253, 4.912, -13.311], [-2.153, 2.388, -13.351], [-7.293, 1.777, -13.097], [-0.203, 5.138, -13.026], [-0.199, 2.739, -13.06], [-8.977, 2.807, -12.881], [-6.105, 3.213, -12.85], [-10.748, 4.229, -11.079], [-7.523, 1.592, -11.094], [-7.675, 4.316, -11.051], [-10.656, 1.524, -11.06], [-4.498, 4.338, -10.977], [-4.553, 1.596, -11.042], [-9.182, 2.936, -10.95], [-1.46, 4.244, -11.014], [-3.014, 2.822, -10.878], [-6.038, 3.032, -10.903], [-1.469, 1.484, -10.959], [-12.145, 2.746, -10.856], [-7.6, 0.034, -10.026], [-10.626, 5.784, -10.009], [-4.558, 0.105, -9.939], [-1.513, 5.747, -9.898], [-9.113, 0.063, -9.008], [-9.125, 2.894, -9.009], [-6.1, 0.068, -8.986], [-6.073, 2.927, -8.985], [-3.029, 2.901, -8.954], [-3.042, 0.052, -8.941], [-12.119, 0.02, -8.952], [-12.151, 2.878, -8.931], [-7.605, 2.921, -7.923], [-4.562, 2.929, -7.887], [-10.62, 2.902, -7.888], [-1.514, 2.899, -7.863], [-9.111, 5.739, -7.04], [-6.09, 5.744, -7.032], [-12.136, 5.716, -7.015], [-3.041, 5.731, -7.005], [-7.601, 4.523, -7.036], [-1.519, 4.518, -7.01], [-4.568, 4.532, -7.01], [-10.612, 4.508, -7.01], [-7.601, 1.353, -6.921], [-4.564, 1.349, -6.91], [-1.518, 1.325, -6.888], [-10.62, 1.332, -6.899], [-3.045, 0.151, -5.061], [0.004, 0.147, -5.068], [-9.105, 0.15, -5.072], [-6.081, 0.151, -5.074], [-3.038, 2.77, -4.931], [0.0, 2.77, -4.931], [-9.115, 2.77, -4.931], [-6.076, 2.77, -4.931], [-1.519, 1.561, -4.864], [-10.634, 1.561, -4.864], [-7.596, 1.561, -4.864], [-4.557, 1.561, -4.864], [-3.038, 4.38, -4.054], [0.0, 4.38, -4.054], [-9.115, 4.38, -4.054], [-6.076, 4.38, -4.054], [-1.519, 4.423, -3.02], [-10.634, 4.423, -3.02], [-7.596, 4.423, -3.02], [-4.557, 4.423, -3.02], [-1.519, 1.426, -2.931], [-10.634, 1.426, -2.931], [-7.596, 1.426, -2.931], [-4.557, 1.426, -2.931], [0.0, 1.469, -1.897], [-9.115, 1.469, -1.897], [-6.076, 1.469, -1.897], [-3.038, 1.469, -1.897], [-1.519, 4.288, -1.087], [-10.634, 4.288, -1.087], [-7.596, 4.288, -1.087], [-4.557, 4.288, -1.087], [0.0, 3.079, -1.02], [-9.115, 3.079, -1.02], [-6.076, 3.079, -1.02], [-3.038, 3.079, -1.02], [0.0, 5.69, -0.913], [-9.115, 5.69, -0.913], [-6.076, 5.69, -0.913], [-3.038, 5.69, -0.913], [-1.519, 4.504, 0.913], [-10.634, 4.504, 0.913], [-7.596, 4.504, 0.913], [-4.557, 4.504, 0.913], [-1.519, 1.308, 1.02], [-10.634, 1.308, 1.02], [-7.596, 1.308, 1.02], [-4.557, 1.308, 1.02], [0.0, 0.099, 1.087], [-9.115, 0.099, 1.087], [-6.076, 0.099, 1.087], [-3.038, 0.099, 1.087], [-1.519, 2.918, 1.897], [-10.634, 2.918, 1.897], [-7.596, 2.918, 1.897], [-4.557, 2.918, 1.897], [0.0, 2.961, 2.931], [-9.115, 2.961, 2.931], [-6.076, 2.961, 2.931], [-3.038, 2.961, 2.931], [0.0, 5.772, 3.02], [-9.115, 5.772, 3.02], [-6.076, 5.772, 3.02], [-3.038, 5.772, 3.02], [-10.634, 0.006, 4.054], [-7.596, 0.006, 4.054], [-4.557, 0.006, 4.054], [-1.519, 0.006, 4.054], [0.0, 2.826, 4.864], [-9.115, 2.826, 4.864], [-6.076, 2.826, 4.864], [-3.038, 2.826, 4.864], [-10.634, 1.616, 4.931], [-7.596, 1.616, 4.931], [-4.557, 1.616, 4.931], [-1.519, 1.616, 4.931], [-10.645, 4.237, 5.069], [-7.6, 4.236, 5.057], [-4.554, 4.237, 5.062], [-1.506, 4.238, 5.069], [-3.022, 3.047, 6.885], [-9.123, 3.041, 6.885], [-6.079, 3.057, 6.888], [-0.005, 3.037, 6.93], [-9.129, 5.692, 6.989], [-3.023, 5.68, 6.994], [-6.08, 5.649, 7.027], [-12.151, 5.662, 7.07], [-7.626, 4.466, 7.005], [-4.538, 4.463, 7.013], [-1.518, 4.456, 7.036], [-10.626, 4.457, 7.033], [-6.082, 1.472, 7.846], [-3.018, 1.477, 7.877], [-9.132, 1.476, 7.904], [-12.148, 1.469, 7.941], [-4.557, 1.514, 8.903], [-7.586, 1.503, 8.932], [-7.667, 4.323, 8.942], [-4.51, 4.318, 8.952], [-1.535, 1.49, 9.004], [-10.579, 4.296, 8.981], [-10.627, 1.497, 9.005], [-1.546, 4.332, 9.001], [-6.102, 4.328, 9.813], [-12.126, 4.29, 9.915], [-3.036, 4.432, 10.044], [-9.113, 4.396, 10.066], [-4.554, 1.618, 10.813], [-6.077, 0.09, 10.888], [-7.563, 1.406, 10.866], [-6.056, 2.855, 10.962], [-9.097, 0.175, 10.983], [-1.513, 1.522, 10.947], [-12.126, 0.04, 10.97], [-3.177, 0.19, 11.042], [-12.143, 2.803, 11.032], [-10.66, 1.42, 10.981], [-3.062, 2.875, 11.138], [-9.029, 2.812, 11.106], [-1.304, 1.301, 12.869], [-4.854, 1.531, 12.932], [-5.179, 4.968, 12.865], [-7.647, 1.306, 12.958], [-10.482, 1.418, 13.008], [-9.006, 2.763, 13.061], [-0.29, 5.033, 13.225], [-10.278, 4.11, 13.367], [-7.327, 3.851, 13.562], [-2.878, 4.598, 13.679], [-2.904, 2.202, 13.988], [-6.34, 2.082, 14.124], [-8.961, 5.62, 14.364], [-11.25, 2.126, 14.797], [-9.289, 2.18, 15.226], [-11.394, 0.192, 15.197], [-2.962, 5.027, 15.54], [-5.824, 3.933, 15.658], [-5.354, 0.566, 15.96], [-1.149, 3.032, 16.278], [-3.05, 1.202, 17.125], [-8.186, 2.317, 17.206], [-7.088, 5.213, 17.335], [-0.169, 0.032, 17.215], [-11.187, 2.966, 17.674], [-4.169, 3.953, 17.95], [-9.432, 4.919, 18.128], [-5.346, 1.034, 18.345], [-1.349, 2.589, 18.625], [-2.051, 4.74, 19.784], [-6.178, 2.796, 19.86], [-10.265, 1.132, 19.387], [-11.336, 3.814, 20.39], [-3.362, 1.641, 20.617], [-7.401, 5.619, 20.327], [-0.454, 0.877, 20.417], [-4.539, 4.536, 20.81], [-8.554, 2.677, 20.498], [-0.95, 1.984, 22.729], [-5.041, -0.012, 22.909], [-9.074, 4.092, 22.553], [-10.176, 1.142, 22.787], [-2.144, 4.9, 22.677], [-6.324, 2.802, 22.879], [-11.478, 3.964, 23.304], [-3.424, 1.798, 23.837], [-7.405, 5.68, 23.662]]}, "structure_relaxed_in_r2scan": {"lattice_angstrom": [[0.0, 5.808, 0.0], [-12.153, 0.0, 0.0], [-0.166, 0.813, 43.69]], "species": ["Cu", "Cu", "Cu", "La", "La", "Cu", "Cu", "Cu", "La", "O", "Cu", "Cu", "Ga", "O", "Ga", "Cu", "O", "La", "O", "La", "O", "La", "Ga", "Ga", "La", "O", "O", "O", "O", "O", "O", "O", "O", "O", "Ga", "O", "Ga", "Ga", "O", "Ga", "Ga", "Ga", "Ga", "Ga", "O", "O", "O", "O", "O", "O", "O", "O", "Ga", "Ga", "Ga", "Ga", "Ga", "Ga", "Ga", "Ga", "O", "O", "O", "O", "O", "O", "O", "O", "O", "O", "O", "O", "O", "O", "O", "O", "Ga", "Ga", "Ga", "Ga", "Ga", "Ga", "Ga", "Ga", "O", "O", "O", "O", "O", "O", "O", "O", "Ga", "Ga", "Ga", "Ga", "Ga", "Ga", "Ga", "Ga", "O", "O", "O", "O", "O", "O", "O", "O", "O", "O", "O", "O", "O", "O", "O", "O", "Ga", "Ga", "Ga", "Ga", "Ga", "Ga", "Ga", "Ga", "O", "O", "O", "O", "O", "O", "O", "O", "Ga", "Ga", "Ga", "Ga", "Ga", "Ga", "Ga", "Ga", "O", "O", "O", "O", "O", "O", "O", "O", "O", "O", "O", "O", "O", "O", "O", "O", "Ga", "Ga", "Ga", "Ga", "Ga", "Ga", "Ga", "Ga", "O", "O", "O", "O", "O", "O", "O", "O", "Ga", "Ga", "Ga", "Ga", "Ga", "O", "Ga", "O", "O", "Ga", "O", "O", "O", "Ga", "O", "O", "O", "O", "La", "O", "O", "Ga", "La", "O", "O", "O", "La", "Ga", "La", "Ga", "O", "O", "Ga", "Cu", "Cu", "Cu", "Cu", "La", "Cu", "La", "Cu", "La", "Cu", "Cu", "Cu", "Cu", "Cu", "Cu", "La", "La", "La", "Cu", "Cu", "Cu", "Cu", "Cu", "Cu", "La", "La", "La", "Cu", "Cu", "Cu"], "cartesian_positions_angstrom": [[-12.079, 5.101, -19.0], [-3.949, 3.23, -18.963], [-7.951, 0.739, -18.389], [-0.81, 2.061, -17.997], [-9.325, 3.609, -17.832], [-2.402, 5.087, -17.895], [-5.932, 2.172, -17.832], [-10.358, 0.542, -17.73], [-5.386, 5.056, -17.078], [-10.979, 2.292, -16.871], [-3.634, 1.785, -17.109], [-0.276, 4.984, -16.618], [-7.488, 1.55, -16.045], [-8.549, 3.185, -15.689], [-2.358, 3.619, -15.796], [-2.311, 0.328, -15.631], [-5.845, 4.961, -14.933], [-10.525, 2.027, -14.548], [-10.382, 5.616, -13.992], [-8.037, 4.668, -13.897], [-2.268, 0.52, -13.647], [-4.336, 4.902, -13.33], [-2.163, 2.418, -13.383], [-7.233, 1.688, -13.05], [-0.244, 5.156, -13.016], [-0.197, 2.744, -12.992], [-8.969, 2.749, -12.896], [-6.128, 3.203, -12.815], [-10.726, 4.222, -11.045], [-7.554, 1.648, -10.992], [-7.689, 4.333, -11.0], [-10.644, 1.524, -10.999], [-4.536, 4.358, -10.939], [-4.581, 1.626, -10.984], [-9.167, 2.928, -10.955], [-1.428, 4.234, -10.954], [-3.006, 2.813, -10.929], [-6.054, 3.062, -10.878], [-1.45, 1.462, -10.915], [-12.141, 2.744, -10.875], [-7.609, 0.061, -10.0], [-10.621, 5.772, -9.988], [-4.567, 0.119, -9.927], [-1.507, 5.742, -9.872], [-9.118, 0.055, -8.958], [-9.125, 2.909, -8.964], [-6.105, 0.078, -8.946], [-6.073, 2.956, -8.936], [-3.025, 2.901, -8.952], [-3.047, 0.043, -8.915], [-12.11, -0.003, -8.911], [-12.142, 2.866, -8.909], [-7.607, 2.931, -7.904], [-4.546, 2.935, -7.892], [-10.62, 2.903, -7.877], [-1.514, 2.898, -7.881], [-9.112, 5.733, -7.026], [-6.085, 5.739, -7.025], [-12.134, 5.706, -7.003], [-3.037, 5.728, -7.001], [-7.598, 4.522, -6.975], [-1.519, 4.505, -6.973], [-4.56, 4.526, -6.967], [-10.613, 4.498, -6.949], [-7.6, 1.354, -6.883], [-4.558, 1.352, -6.881], [-1.52, 1.326, -6.865], [-10.623, 1.328, -6.861], [-3.039, 0.159, -5.032], [0.001, 0.156, -5.034], [-9.105, 0.16, -5.034], [-6.074, 0.159, -5.042], [-3.038, 2.77, -4.931], [0.0, 2.77, -4.931], [-9.115, 2.77, -4.931], [-6.076, 2.77, -4.931], [-1.519, 1.561, -4.864], [-10.634, 1.561, -4.864], [-7.596, 1.561, -4.864], [-4.557, 1.561, -4.864], [-3.038, 4.38, -4.054], [0.0, 4.38, -4.054], [-9.115, 4.38, -4.054], [-6.076, 4.38, -4.054], [-1.519, 4.423, -3.02], [-10.634, 4.423, -3.02], [-7.596, 4.423, -3.02], [-4.557, 4.423, -3.02], [-1.519, 1.426, -2.931], [-10.634, 1.426, -2.931], [-7.596, 1.426, -2.931], [-4.557, 1.426, -2.931], [0.0, 1.469, -1.897], [-9.115, 1.469, -1.897], [-6.076, 1.469, -1.897], [-3.038, 1.469, -1.897], [-1.519, 4.288, -1.087], [-10.634, 4.288, -1.087], [-7.596, 4.288, -1.087], [-4.557, 4.288, -1.087], [0.0, 3.079, -1.02], [-9.115, 3.079, -1.02], [-6.076, 3.079, -1.02], [-3.038, 3.079, -1.02], [0.0, 5.69, -0.913], [-9.115, 5.69, -0.913], [-6.076, 5.69, -0.913], [-3.038, 5.69, -0.913], [-1.519, 4.504, 0.913], [-10.634, 4.504, 0.913], [-7.596, 4.504, 0.913], [-4.557, 4.504, 0.913], [-1.519, 1.308, 1.02], [-10.634, 1.308, 1.02], [-7.596, 1.308, 1.02], [-4.557, 1.308, 1.02], [0.0, 0.099, 1.087], [-9.115, 0.099, 1.087], [-6.076, 0.099, 1.087], [-3.038, 0.099, 1.087], [-1.519, 2.918, 1.897], [-10.634, 2.918, 1.897], [-7.596, 2.918, 1.897], [-4.557, 2.918, 1.897], [0.0, 2.961, 2.931], [-9.115, 2.961, 2.931], [-6.076, 2.961, 2.931], [-3.038, 2.961, 2.931], [0.0, 5.772, 3.02], [-9.115, 5.772, 3.02], [-6.076, 5.772, 3.02], [-3.038, 5.772, 3.02], [-10.634, 0.006, 4.054], [-7.596, 0.006, 4.054], [-4.557, 0.006, 4.054], [-1.519, 0.006, 4.054], [0.0, 2.826, 4.864], [-9.115, 2.826, 4.864], [-6.076, 2.826, 4.864], [-3.038, 2.826, 4.864], [-10.634, 1.616, 4.931], [-7.596, 1.616, 4.931], [-4.557, 1.616, 4.931], [-1.519, 1.616, 4.931], [-10.642, 4.229, 5.039], [-7.601, 4.229, 5.029], [-4.557, 4.228, 5.031], [-1.511, 4.229, 5.037], [-3.031, 3.048, 6.86], [-9.124, 3.038, 6.864], [-6.083, 3.055, 6.863], [-0.006, 3.037, 6.893], [-9.131, 5.691, 6.954], [-3.03, 5.682, 6.952], [-6.085, 5.66, 6.975], [-12.153, 5.666, 7.012], [-7.627, 4.466, 7.002], [-4.545, 4.466, 7.005], [-1.52, 4.457, 7.027], [-10.629, 4.456, 7.029], [-6.088, 1.469, 7.848], [-3.029, 1.47, 7.872], [-9.135, 1.467, 7.905], [-12.154, 1.462, 7.924], [-4.564, 1.515, 8.884], [-7.59, 1.498, 8.914], [-7.664, 4.328, 8.918], [-4.524, 4.335, 8.92], [-1.537, 1.482, 8.959], [-10.592, 4.3, 8.953], [-10.638, 1.491, 8.971], [-1.544, 4.335, 8.961], [-6.105, 4.33, 9.816], [-12.135, 4.284, 9.91], [-3.041, 4.413, 10.013], [-9.12, 4.382, 10.049], [-4.565, 1.592, 10.828], [-6.063, 0.091, 10.867], [-7.571, 1.408, 10.879], [-6.064, 2.842, 10.919], [-9.107, 0.184, 10.902], [-1.528, 1.498, 10.933], [-12.145, 0.04, 10.936], [-3.15, 0.192, 10.964], [-12.16, 2.778, 10.976], [-10.668, 1.418, 10.985], [-3.065, 2.855, 11.064], [-9.04, 2.807, 11.072], [-1.33, 1.305, 12.838], [-4.86, 1.54, 12.886], [-5.223, 4.942, 12.913], [-7.652, 1.306, 12.9], [-10.499, 1.441, 12.955], [-9.01, 2.784, 13.071], [-0.287, 5.059, 13.252], [-10.273, 4.176, 13.268], [-7.351, 3.856, 13.508], [-2.918, 4.568, 13.644], [-2.917, 2.187, 14.01], [-6.356, 2.075, 14.119], [-8.975, 5.637, 14.345], [-11.268, 2.172, 14.757], [-9.286, 2.26, 15.123], [-11.379, 0.234, 15.198], [-2.968, 5.005, 15.527], [-5.642, 3.871, 15.754], [-5.398, 0.521, 15.96], [-1.016, 3.024, 16.256], [-3.065, 1.258, 17.111], [-8.081, 2.305, 17.12], [-7.042, 5.167, 17.435], [-0.13, 0.033, 17.253], [-11.128, 2.965, 17.786], [-4.068, 4.106, 18.07], [-9.394, 4.838, 18.218], [-5.313, 1.125, 18.337], [-1.368, 2.628, 18.611], [-2.022, 4.781, 19.908], [-6.194, 2.9, 19.841], [-10.252, 1.126, 19.391], [-11.404, 3.808, 20.449], [-3.377, 1.728, 20.714], [-7.394, 5.678, 20.338], [-0.425, 0.914, 20.455], [-4.567, 4.605, 20.933], [-8.558, 2.724, 20.471], [-0.918, 1.94, 22.776], [-5.008, -0.052, 23.101], [-9.03, 4.053, 22.563], [-10.092, 1.085, 22.844], [-2.127, 4.897, 22.771], [-6.276, 2.819, 22.954], [-11.42, 3.884, 23.371], [-3.355, 1.717, 23.995], [-7.367, 5.603, 23.731]]}}, {"contact_face": "(10-12)", "contact_strains_percent": [1.5, -3.6], "area_angstrom2": 70.6, "formula": "Cu28Ga70La20O111", "electron_barrier_eV": -0.01, "hole_barrier_eV": 4.2, "interface_energy_J_per_m2": -2.75, "rough_electron_barriers_at_the_semiconductors_upper_and_lower_faces_from_the_field_in_its_middle_eV": [0.21, -0.23], "k_mesh": [4, 4, 1], "largest_force_eV_per_angstrom": 0.054, "relaxation_settled": true, "thickest_mixed_layer_angstrom": 3.0, "contact_atoms": 48, "contact_atoms_over_3.6_angstrom_from_the_semiconductors": 24, "structure_from_the_learned_potential": {"lattice_angstrom": [[6.077, 5.808, 0.0], [-6.077, 5.808, 0.0], [0.278, -5.223, 42.349]], "species": ["Cu", "Cu", "Cu", "Cu", "La", "La", "Cu", "Cu", "Cu", "Cu", "La", "Ga", "La", "O", "O", "La", "O", "O", "O", "Ga", "Ga", "La", "O", "O", "Ga", "O", "O", "O", "O", "O", "O", "Ga", "Ga", "O", "O", "Ga", "O", "Ga", "Ga", "Ga", "Ga", "Ga", "O", "O", "O", "O", "O", "O", "O", "O", "Ga", "Ga", "Ga", "Ga", "Ga", "Ga", "Ga", "Ga", "O", "O", "O", "O", "O", "O", "O", "O", "O", "O", "O", "O", "O", "O", "O", "O", "Ga", "Ga", "Ga", "Ga", "Ga", "Ga", "Ga", "Ga", "O", "O", "O", "O", "O", "O", "O", "O", "Ga", "Ga", "Ga", "Ga", "Ga", "Ga", "Ga", "Ga", "O", "O", "O", "O", "O", "O", "O", "O", "O", "O", "O", "O", "O", "O", "O", "O", "Ga", "Ga", "Ga", "Ga", "Ga", "Ga", "Ga", "Ga", "O", "O", "O", "O", "O", "O", "O", "O", "Ga", "Ga", "Ga", "Ga", "Ga", "Ga", "Ga", "Ga", "O", "O", "O", "O", "O", "O", "O", "O", "O", "O", "O", "O", "O", "O", "Ga", "O", "Ga", "Ga", "Ga", "O", "Ga", "Ga", "Ga", "Ga", "O", "O", "O", "O", "O", "O", "O", "O", "Ga", "Ga", "Ga", "Ga", "Ga", "O", "Ga", "O", "O", "O", "O", "Ga", "Ga", "O", "O", "O", "La", "O", "O", "O", "La", "La", "O", "O", "O", "La", "O", "La", "Ga", "Ga", "Cu", "La", "Cu", "Cu", "Cu", "Cu", "Cu", "Cu", "Cu", "La", "La", "Cu", "Cu", "Cu", "Cu", "La", "La", "Cu", "Cu", "Cu", "Cu", "La", "La", "Cu", "Cu", "Cu", "Cu", "La", "La"], "cartesian_positions_angstrom": [[-0.439, 6.636, -18.002], [-3.594, 3.785, -18.215], [0.145, 8.978, -17.654], [-2.789, 6.028, -17.465], [-0.718, 3.821, -17.264], [2.305, 6.983, -16.465], [4.652, 4.821, -16.572], [1.629, 1.819, -16.516], [2.323, 4.109, -16.752], [-0.666, 1.265, -15.883], [-4.57, 4.726, -15.142], [-1.974, 3.061, -14.689], [-1.59, 7.758, -14.769], [0.684, 8.359, -14.646], [2.406, 6.079, -14.175], [1.181, 4.124, -13.956], [-2.977, 6.086, -13.692], [-0.192, 6.165, -13.349], [-5.522, 5.589, -13.293], [1.378, 7.351, -13.21], [-1.625, 4.916, -13.132], [4.512, 6.238, -13.057], [2.929, 2.836, -13.034], [3.019, 8.384, -12.916], [-4.38, 7.022, -12.838], [0.121, 2.389, -12.756], [-1.595, 4.405, -11.225], [1.383, 7.352, -11.197], [1.507, 4.21, -11.136], [-1.482, 10.186, -11.054], [-1.456, 7.566, -11.04], [3.113, 3.005, -10.983], [-3.059, 2.926, -10.964], [-4.37, 7.252, -10.963], [1.474, 9.936, -10.954], [0.028, 2.84, -10.905], [-1.555, 1.578, -10.875], [-0.035, 8.798, -10.684], [1.468, 5.77, -10.112], [-1.519, 5.959, -10.08], [-4.512, 5.683, -9.945], [4.536, 5.821, -9.824], [-0.014, 5.844, -9.062], [2.929, 5.859, -9.018], [0.01, 2.92, -9.021], [-3.045, 2.902, -9.007], [-2.974, 5.816, -8.998], [3.054, 2.935, -9.004], [0.043, 0.04, -8.965], [-0.002, 8.695, -8.839], [-1.517, 2.925, -7.929], [1.533, 2.917, -7.926], [1.566, 8.722, -7.844], [-1.566, 8.724, -7.837], [-0.003, 5.726, -7.052], [3.005, 5.746, -7.028], [-3.015, 5.736, -7.026], [0.014, 11.56, -7.012], [4.538, 4.566, -7.07], [1.505, 4.516, -7.04], [-1.504, 4.511, -7.029], [-4.534, 4.539, -7.025], [4.554, 7.152, -6.958], [-4.545, 7.157, -6.934], [-1.524, 7.134, -6.91], [1.521, 7.136, -6.907], [-3.042, 5.959, -5.076], [-0.002, 0.152, -5.08], [0.001, 5.956, -5.086], [3.046, 5.958, -5.08], [-3.038, 8.578, -4.931], [0.0, 2.77, -4.931], [0.0, 8.578, -4.931], [3.038, 8.578, -4.931], [-1.519, 7.369, -4.864], [1.519, 1.561, -4.864], [1.519, 7.369, -4.864], [-1.519, 1.561, -4.864], [-3.038, 4.38, -4.054], [0.0, 10.188, -4.054], [0.0, 4.38, -4.054], [3.038, 4.38, -4.054], [-1.519, 4.423, -3.02], [-4.557, 4.423, -3.02], [1.519, 4.423, -3.02], [4.557, 4.423, -3.02], [-1.519, 7.234, -2.931], [-4.557, 7.234, -2.931], [1.519, 7.234, -2.931], [4.557, 7.234, -2.931], [0.0, 7.276, -1.897], [-3.038, 7.276, -1.897], [3.038, 7.276, -1.897], [0.0, 1.469, -1.897], [-1.519, 4.288, -1.087], [1.519, 10.096, -1.087], [1.519, 4.288, -1.087], [-1.519, 10.096, -1.087], [0.0, 3.079, -1.02], [-3.038, 3.079, -1.02], [3.038, 3.079, -1.02], [0.0, 8.886, -1.02], [0.0, 5.69, -0.913], [-3.038, 5.69, -0.913], [3.038, 5.69, -0.913], [0.0, 11.498, -0.913], [-1.519, 4.504, 0.913], [-4.557, 4.504, 0.913], [1.519, 4.504, 0.913], [4.557, 4.504, 0.913], [-1.519, 7.116, 1.02], [-4.557, 7.116, 1.02], [1.519, 7.116, 1.02], [4.557, 7.116, 1.02], [0.0, 5.907, 1.087], [-3.038, 5.907, 1.087], [3.038, 5.907, 1.087], [0.0, 0.099, 1.087], [-1.519, 2.918, 1.897], [1.519, 8.726, 1.897], [1.519, 2.918, 1.897], [-1.519, 8.726, 1.897], [0.0, 2.961, 2.931], [-3.038, 2.961, 2.931], [3.038, 2.961, 2.931], [0.0, 8.769, 2.931], [0.0, 5.772, 3.02], [-3.038, 5.772, 3.02], [3.038, 5.772, 3.02], [0.0, 11.58, 3.02], [1.519, 5.814, 4.054], [-1.519, 5.814, 4.054], [4.557, 5.814, 4.054], [-4.557, 5.814, 4.054], [0.0, 2.826, 4.864], [3.038, 8.634, 4.864], [-3.038, 8.634, 4.864], [0.0, 8.634, 4.864], [1.519, 1.616, 4.931], [-1.519, 1.616, 4.931], [-1.519, 7.424, 4.931], [1.519, 7.424, 4.931], [1.52, 4.24, 5.073], [-1.52, 4.237, 5.074], [-1.52, 10.054, 5.085], [1.522, 10.047, 5.072], [0.02, 8.864, 6.903], [3.018, 3.06, 6.906], [-0.004, 3.035, 6.923], [-3.032, 3.035, 6.932], [0.013, 5.671, 7.021], [-3.048, 5.66, 7.037], [-4.562, 4.458, 7.015], [0.001, 11.5, 7.079], [4.557, 4.484, 7.021], [-1.514, 4.456, 7.017], [1.514, 4.459, 7.019], [3.031, 5.686, 7.099], [-3.079, 7.285, 7.861], [0.055, 7.285, 7.872], [-0.017, 1.491, 7.962], [3.045, 7.3, 7.974], [-1.516, 7.297, 8.861], [-1.518, 10.126, 8.955], [1.532, 10.114, 8.972], [-1.497, 4.308, 8.969], [1.479, 4.301, 8.983], [1.523, 1.505, 9.033], [1.514, 7.322, 9.057], [-1.519, 1.523, 9.088], [3.018, 4.392, 9.914], [0.011, 10.189, 9.937], [-3.017, 4.342, 9.937], [-0.014, 4.34, 10.003], [-1.526, 7.299, 10.72], [-2.959, 5.916, 10.96], [1.55, 1.553, 10.974], [-0.065, 5.958, 10.998], [-2.926, 8.662, 11.044], [3.011, 5.86, 11.062], [-0.01, 0.048, 11.073], [1.518, 7.394, 11.037], [-1.535, 1.534, 11.056], [-0.103, 8.659, 11.085], [3.018, 8.725, 11.169], [0.023, 2.888, 11.213], [4.524, 4.561, 12.764], [-4.297, 7.138, 12.855], [4.485, 6.936, 12.971], [1.418, 7.248, 12.994], [-3.469, 5.018, 13.205], [0.304, 5.248, 13.277], [-1.62, 6.347, 13.509], [-1.549, 3.641, 14.215], [0.189, 10.834, 14.299], [0.225, 1.687, 14.309], [3.114, 5.092, 14.621], [2.858, 7.419, 14.694], [-1.63, 7.242, 15.22], [-0.996, 4.244, 16.001], [1.661, 4.502, 16.034], [-1.163, 10.06, 16.2], [-3.687, 7.957, 16.595], [0.281, 6.573, 16.714], [-0.472, 1.452, 17.11], [-2.89, 3.845, 17.406], [-2.133, 6.134, 17.406], [-4.645, 5.685, 17.528], [1.018, 8.758, 17.739], [3.092, 6.802, 18.582], [0.344, 3.96, 18.608], [-3.544, 7.513, 18.943], [-0.415, 10.434, 18.986], [3.31, 3.959, 19.501], [0.188, 1.093, 19.488], [-3.642, 4.769, 20.242], [-0.708, 7.613, 20.034], [1.681, 5.402, 20.875], [-1.421, 2.579, 20.66], [2.296, 7.739, 21.279], [-0.668, 4.826, 21.391], [1.566, 2.549, 21.983], [4.621, 5.57, 21.818], [0.698, 9.28, 22.389], [-2.255, 6.293, 22.636], [-4.482, 5.634, 23.403], [-1.667, 8.591, 23.033], [0.63, 6.524, 23.601], [-2.288, 3.371, 23.483]]}, "structure_relaxed_in_r2scan": {"lattice_angstrom": [[6.077, 5.808, 0.0], [-6.077, 5.808, 0.0], [0.182, -5.196, 42.338]], "species": ["Cu", "Cu", "Cu", "Cu", "La", "La", "Cu", "Cu", "Cu", "Cu", "La", "Ga", "La", "O", "O", "La", "O", "O", "O", "Ga", "Ga", "La", "O", "O", "Ga", "O", "O", "O", "O", "O", "O", "Ga", "Ga", "O", "O", "Ga", "O", "Ga", "Ga", "Ga", "Ga", "Ga", "O", "O", "O", "O", "O", "O", "O", "O", "Ga", "Ga", "Ga", "Ga", "Ga", "Ga", "Ga", "Ga", "O", "O", "O", "O", "O", "O", "O", "O", "O", "O", "O", "O", "O", "O", "O", "O", "Ga", "Ga", "Ga", "Ga", "Ga", "Ga", "Ga", "Ga", "O", "O", "O", "O", "O", "O", "O", "O", "Ga", "Ga", "Ga", "Ga", "Ga", "Ga", "Ga", "Ga", "O", "O", "O", "O", "O", "O", "O", "O", "O", "O", "O", "O", "O", "O", "O", "O", "Ga", "Ga", "Ga", "Ga", "Ga", "Ga", "Ga", "Ga", "O", "O", "O", "O", "O", "O", "O", "O", "Ga", "Ga", "Ga", "Ga", "Ga", "Ga", "Ga", "Ga", "O", "O", "O", "O", "O", "O", "O", "O", "O", "O", "O", "O", "O", "O", "Ga", "O", "Ga", "Ga", "Ga", "O", "Ga", "Ga", "Ga", "Ga", "O", "O", "O", "O", "O", "O", "O", "O", "Ga", "Ga", "Ga", "Ga", "Ga", "O", "Ga", "O", "O", "O", "O", "Ga", "Ga", "O", "O", "O", "La", "O", "O", "O", "La", "La", "O", "O", "O", "La", "O", "La", "Ga", "Ga", "Cu", "La", "Cu", "Cu", "Cu", "Cu", "Cu", "Cu", "Cu", "La", "La", "Cu", "Cu", "Cu", "Cu", "La", "La", "Cu", "Cu", "Cu", "Cu", "La", "La", "Cu", "Cu", "Cu", "Cu", "La", "La"], "cartesian_positions_angstrom": [[-0.439, 6.588, -17.903], [-3.631, 3.855, -18.46], [0.118, 9.009, -17.782], [-2.775, 5.974, -17.414], [-0.772, 3.653, -17.455], [2.242, 7.051, -16.514], [4.631, 4.932, -16.806], [1.696, 1.858, -16.485], [2.348, 4.166, -16.881], [-0.6, 1.275, -15.903], [-4.621, 4.753, -15.16], [-1.923, 3.149, -14.801], [-1.584, 7.745, -14.774], [0.674, 8.372, -14.642], [2.415, 6.098, -14.202], [1.167, 4.118, -14.068], [-2.989, 6.074, -13.635], [-0.174, 6.152, -13.351], [-5.55, 5.6, -13.275], [1.377, 7.35, -13.22], [-1.621, 4.909, -13.119], [4.504, 6.324, -13.09], [2.904, 2.849, -13.006], [2.991, 8.396, -12.885], [-4.4, 7.033, -12.832], [0.128, 2.419, -12.728], [-1.575, 4.388, -11.169], [1.388, 7.344, -11.152], [1.51, 4.204, -11.041], [-1.492, 10.175, -11.032], [-1.469, 7.559, -10.972], [3.104, 3.005, -11.006], [-3.074, 2.918, -10.971], [-4.374, 7.257, -10.939], [1.479, 9.937, -10.889], [0.01, 2.894, -10.899], [-1.554, 1.599, -10.843], [-0.039, 8.795, -10.682], [1.474, 5.783, -10.072], [-1.524, 5.946, -10.053], [-4.519, 5.703, -9.933], [4.536, 5.828, -9.849], [-0.018, 5.849, -9.008], [2.951, 5.859, -8.966], [0.004, 2.916, -8.976], [-3.047, 2.902, -8.962], [-2.986, 5.821, -8.951], [3.052, 2.939, -8.959], [0.029, 0.033, -8.93], [-0.005, 8.707, -8.812], [-1.52, 2.924, -7.914], [1.531, 2.921, -7.917], [1.56, 8.729, -7.837], [-1.565, 8.729, -7.83], [-0.004, 5.722, -7.048], [3.009, 5.737, -7.022], [-3.019, 5.731, -7.019], [0.008, 11.55, -7.005], [4.54, 4.548, -6.98], [1.503, 4.511, -6.983], [-1.508, 4.505, -6.973], [-4.54, 4.531, -6.958], [4.555, 7.154, -6.897], [-4.552, 7.158, -6.887], [-1.525, 7.136, -6.867], [1.519, 7.14, -6.866], [-3.04, 5.967, -5.036], [-0.001, 0.16, -5.039], [-0.0, 5.964, -5.046], [3.04, 5.967, -5.039], [-3.038, 8.578, -4.931], [0.0, 2.77, -4.931], [0.0, 8.578, -4.931], [3.038, 8.578, -4.931], [-1.519, 7.369, -4.864], [1.519, 1.561, -4.864], [1.519, 7.369, -4.864], [-1.519, 1.561, -4.864], [-3.038, 4.38, -4.054], [0.0, 10.188, -4.054], [0.0, 4.38, -4.054], [3.038, 4.38, -4.054], [-1.519, 4.423, -3.02], [-4.557, 4.423, -3.02], [1.519, 4.423, -3.02], [4.557, 4.423, -3.02], [-1.519, 7.234, -2.931], [-4.557, 7.234, -2.931], [1.519, 7.234, -2.931], [4.557, 7.234, -2.931], [0.0, 7.276, -1.897], [-3.038, 7.276, -1.897], [3.038, 7.276, -1.897], [0.0, 1.469, -1.897], [-1.519, 4.288, -1.087], [1.519, 10.096, -1.087], [1.519, 4.288, -1.087], [-1.519, 10.096, -1.087], [0.0, 3.079, -1.02], [-3.038, 3.079, -1.02], [3.038, 3.079, -1.02], [0.0, 8.886, -1.02], [0.0, 5.69, -0.913], [-3.038, 5.69, -0.913], [3.038, 5.69, -0.913], [0.0, 11.498, -0.913], [-1.519, 4.504, 0.913], [-4.557, 4.504, 0.913], [1.519, 4.504, 0.913], [4.557, 4.504, 0.913], [-1.519, 7.116, 1.02], [-4.557, 7.116, 1.02], [1.519, 7.116, 1.02], [4.557, 7.116, 1.02], [0.0, 5.907, 1.087], [-3.038, 5.907, 1.087], [3.038, 5.907, 1.087], [0.0, 0.099, 1.087], [-1.519, 2.918, 1.897], [1.519, 8.726, 1.897], [1.519, 2.918, 1.897], [-1.519, 8.726, 1.897], [0.0, 2.961, 2.931], [-3.038, 2.961, 2.931], [3.038, 2.961, 2.931], [0.0, 8.769, 2.931], [0.0, 5.772, 3.02], [-3.038, 5.772, 3.02], [3.038, 5.772, 3.02], [0.0, 11.58, 3.02], [1.519, 5.814, 4.054], [-1.519, 5.814, 4.054], [4.557, 5.814, 4.054], [-4.557, 5.814, 4.054], [0.0, 2.826, 4.864], [3.038, 8.634, 4.864], [-3.038, 8.634, 4.864], [0.0, 8.634, 4.864], [1.519, 1.616, 4.931], [-1.519, 1.616, 4.931], [-1.519, 7.424, 4.931], [1.519, 7.424, 4.931], [1.516, 4.232, 5.039], [-1.521, 4.233, 5.039], [-1.522, 10.041, 5.041], [1.516, 10.039, 5.039], [-0.001, 8.847, 6.877], [3.029, 3.04, 6.873], [-0.007, 3.037, 6.877], [-3.042, 3.039, 6.876], [-0.003, 5.682, 7.0], [-3.052, 5.682, 6.99], [-4.564, 4.461, 7.02], [-0.002, 11.495, 6.995], [4.552, 4.47, 7.015], [-1.527, 4.47, 7.013], [1.514, 4.466, 7.013], [3.029, 5.689, 6.998], [-3.05, 7.28, 7.921], [-0.01, 7.281, 7.934], [-0.016, 1.472, 7.932], [3.04, 7.284, 7.934], [-1.537, 7.281, 8.968], [-1.527, 10.136, 8.915], [1.513, 10.123, 8.94], [-1.533, 4.305, 8.924], [1.506, 4.29, 8.925], [1.507, 1.494, 8.991], [1.518, 7.321, 8.985], [-1.524, 1.502, 9.002], [3.025, 4.345, 9.921], [-0.009, 10.176, 9.932], [-3.041, 4.328, 9.944], [-0.017, 4.314, 9.919], [-1.536, 7.239, 10.992], [-3.061, 5.878, 10.956], [1.51, 1.522, 10.971], [0.002, 5.922, 10.869], [-2.971, 8.644, 11.038], [3.03, 5.849, 11.003], [-0.047, 0.078, 11.002], [1.512, 7.399, 10.969], [-1.544, 1.501, 11.038], [-0.096, 8.662, 11.034], [3.04, 8.645, 11.05], [0.003, 2.861, 11.096], [4.508, 4.571, 12.843], [-4.396, 7.21, 12.854], [4.49, 6.979, 12.968], [1.398, 7.294, 12.866], [-3.375, 5.236, 13.359], [0.453, 5.186, 13.114], [-1.512, 6.669, 12.996], [-1.482, 3.842, 14.116], [0.166, 10.894, 14.36], [0.167, 1.772, 14.394], [2.692, 5.12, 14.176], [2.752, 7.442, 14.592], [-1.406, 7.383, 14.927], [-0.917, 4.565, 15.89], [1.737, 4.627, 15.969], [-0.901, 10.03, 16.318], [-3.457, 8.092, 16.397], [0.317, 6.738, 16.692], [-0.721, 1.591, 17.165], [-2.306, 3.551, 17.642], [-2.263, 6.089, 17.215], [-4.726, 5.94, 17.489], [1.369, 8.991, 17.868], [3.052, 6.531, 18.461], [0.536, 3.989, 18.508], [-3.453, 7.647, 18.764], [-0.304, 10.413, 19.165], [3.422, 3.871, 19.866], [0.215, 1.157, 19.413], [-3.539, 4.951, 20.139], [-0.635, 7.523, 19.844], [1.674, 5.408, 20.994], [-1.512, 2.685, 20.314], [2.221, 7.834, 20.999], [-0.704, 4.802, 21.47], [1.437, 2.514, 21.91], [4.655, 5.749, 21.79], [0.618, 9.384, 22.092], [-2.286, 6.255, 23.01], [-4.619, 5.641, 23.353], [-1.788, 8.641, 22.59], [0.572, 6.658, 23.502], [-2.434, 3.282, 23.395]]}}], "notes_on_the_results": {"notes": ["in cells 1, 2 and 3 one or more of the contact's atoms have at least four O neighbours, as in their oxide, which the mixed layer's thickness can miss; the barrier is that of this reacted interface", "in cell 3 the two interfaces together hold much more O than the semiconductor's formula gives, as the search could add and remove atoms; a real contact with less O to draw on could have another barrier", "at electron barriers under 0.31 eV the Fermi level is inside r²SCAN's own conduction band, whose electrons may hold the barrier up", "in all of its cells the two crystals have mixed, so the interface isn't abrupt: the barrier there is that of the mixed layer found, and not of the contact's own crystal and face, and the interface energy includes the heat of that reaction, as far as this thin cell and short search let it go", "the search could add or remove atoms at the chemical potentials given, as if from a reservoir, and the interface energy includes what that gained; had the two crystals been their only source, with pure elements left over, the same cells would give −1.68 J/m², or less if those elements reacted in turn", "the valence edge is the highest level on the k-mesh, without spin–orbit coupling, so the gap and the hole barrier may be a little over this method's converged values"]}, "run_times": ["structure search with the learned potential PET-MAD, 4 runs (228 to 235 atoms): 993 to 1,132 s each on 16 vCPUs (AMD EPYC).", "r²SCAN relaxation, 3 runs (229 to 235 atoms): 580 to 2,302 s each on 16 vCPUs (AMD EPYC, Intel Xeon).", "r²SCAN single point (235 atoms): 889 s on 60 vCPUs (Intel Xeon).", "r²SCAN single point, 2 runs (229 to 235 atoms): 200 to 392 s each on 60 vCPUs (Intel Xeon)."]}